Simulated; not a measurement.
{"formula": "AgAuZnGa", "space_group": "F-43m", "property": "relaxed structure and formation energy", "method": {"name": "r²SCAN", "program": "dft", "known_error": "On alloys and other crystals with few anions or none in our tests, it missed measured formation enthalpies by 0.05 eV per atom and volumes by 1.5% on average. Its competing phases and elements may have used any of our builds. Put on one zero, their energies agreed within 0.13 meV per atom in nine of ten, but about one magnetic run in fifty ended in another state."}, "notes": ["A learned potential took the relaxation's first steps, and DFT finished it. No distortion of lower symmetry was looked for, except any that an order of spins or orbitals brings, so the crystal may be unstable against one.", "The values with spin–orbit coupling rest on a further run, with no atom moved. All the others leave it out.", "The hull is built from a list of measured and predicted phases of these elements, in the same method. Most of those were relaxed by a learned potential and then loosely by DFT, which in a few left the potential's cell as it was.", "In our tests the cohesive energies of 22 transition metals missed by 0.4 eV per atom on average, and a compound carries its elements' errors in proportion.", "The states at the Fermi level are averaged over about 0.1 eV.", "The formation energy is relative to fcc Ag, fcc Au, hcp Zn and α-Ga.", "Our list of phases has no other structure of this formula, so none was compared."], "values": {"formation_energy_eV_per_atom": -0.067, "energy_above_hull_meV_per_atom": 96, "cohesive_energy_eV_per_atom": 2.72, "band_gap_eV": 0.0, "states_at_fermi_level_per_eV_per_atom": 0.19, "unenhanced_sommerfeld_coefficient_mJ_per_K2_per_mol_of_atoms": 0.45, "density_g_per_cm3": 11.33, "volume_Å3_per_atom": 16.11, "magnetic_order": "none", "formation_energy_with_spin_orbit_eV_per_atom": -0.075, "band_gap_with_spin_orbit_eV": 0.0, "states_at_fermi_level_with_spin_orbit_per_eV_per_atom": 0.19, "dimensions_of_bonding": 3, "is_polar": false, "nearest_neighbours_Å": {"Ag–Ga": 2.76, "Ag–Zn": 2.76, "Au–Zn": 2.76}, "neighbours": {"Ag": "4 Zn at 2.76 Å, 4 Ga at 2.76 Å and 6 Au at 3.18 Å", "Au": "4 Zn at 2.76 Å, 4 Ga at 2.76 Å and 6 Ag at 3.18 Å", "Zn": "4 Ag at 2.76 Å, 4 Au at 2.76 Å and 6 Ga at 3.18 Å", "Ga": "4 Ag at 2.76 Å, 4 Au at 2.76 Å and 6 Zn at 3.18 Å"}, "lowest_mixture_of_other_formulas": [{"formula": "AgAuZn2", "space_group": "Fm-3m", "share_of_atoms": 0.5, "formation_energy_eV_per_atom": -0.158, "structure_is_from": "the Materials Project"}, {"formula": "AuGa2", "space_group": "Fm-3m", "share_of_atoms": 0.375, "formation_energy_eV_per_atom": -0.225, "structure_is_from": "the Materials Project"}, {"formula": "Ag", "share_of_atoms": 0.125}], "energy_above_that_mixture_meV_per_atom": 96}, "structure": {"cell": {"a": 6.365}, "sites": [["Ag", "4a", 0, 0, 0], ["Au", "4b", 0.5, 0.5, 0.5], ["Zn", "4c", 0.25, 0.25, 0.25], ["Ga", "4d", 0.75, 0.75, 0.75]], "relaxed_in": "r²SCAN", "before_relaxation": {"source": "a calculated one from the Alexandria database", "space_group": "F-43m", "cell": {"a": 6.447}, "sites": [["Ag", "4a", 0, 0, 0], ["Au", "4b", 0.5, 0.5, 0.5], ["Zn", "4c", 0.25, 0.25, 0.25], ["Ga", "4d", 0.75, 0.75, 0.75]]}}, "notes_on_the_results": {"notes": ["No lower state came from starting with parallel spins."]}, "run_times": {"relaxation_and_ground_state": ["The learned potential PET-MAD, first guess at the structure, which DFT may not use (4 atoms): 12 s on 4 vCPUs (Intel Xeon).", "r²SCAN single point, 4 runs (4 atoms): from 5 s (5×5×5 k-mesh, spin-polarised) to 8 s (8×8×8 k-mesh, spin-polarised, light settings) on 4 vCPUs, summing to 25 s.", "r²SCAN relaxation, 2 runs (4 atoms, 4 steps): 8 s (9×9×9 k-mesh) and 18 s (15×15×15 k-mesh) on 4 vCPUs (AMD EPYC).", "r²SCAN single point with band energies (4 atoms, 9×9×9 k-mesh, bands at 132 k-points): 10 s on 4 vCPUs (AMD EPYC).", "r²SCAN single point with density of states (4 atoms, 13×13×13 k-mesh): 15 s on 4 vCPUs (Intel Xeon).", "r²SCAN+SOC single point with density of states (4 atoms, 13×13×13 k-mesh): 9 s on 16 vCPUs (AMD EPYC).", "Together these used 8.3 vCPU-minutes."]}}